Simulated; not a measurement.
{"material": "Pt₃Sn on 3C-SiC(001)", "family": "contacts to silicon carbide", "design": {"semiconductor": "3C-SiC", "face": "(001)", "contact": "Pt3Sn"}, "name": "Pt₃Sn on 3C-SiC(001)", "semiconductor": "3C-SiC", "semiconductor_face": "(001)", "contact": "Pt3Sn", "contact_structure": "relaxed from COD 1523555", "contact_space_group": "Pm-3m", "spin": "none, so any magnetic order is left out", "terminating_element": null, "segregated_element": null, "method": "Periodic cells of alternating semiconductor and contact, each with two interfaces and its own orientation of the contact, which takes the strain. The learned potential PET-MAD chose each cell's endings and arrangement. Our DFT code then relaxed all but the semiconductor's middle in r²SCAN (PAW, 480 eV). A barrier joins r²SCAN's Fermi level to the bulk's HSE06 band edges through the electrostatic potential in that middle, with spin–orbit coupling in the valence edge. It and the interface energy are means of the cell's two interfaces. The interface energy is against the bulk semiconductor and the strained contact, whose strain energy is the learned potential's, at the chemical potentials given, which are in the middle of any range that is left free, and against the pure element for any added atoms. That with no reservoir has each cell at the potentials that favour it least, of those that the two crystals allow. A relaxation has settled once its forces are under 0.12 eV/Å and the next step promises under 0.03 eV, or once they are under 0.35 eV/Å and two steps have gained under 0.03 eV.", "check_against_measurements": {"summary": "This method failed its comparison with measurements on such contacts. Against 8 published barriers of cleanly laid or reacted contacts on bare 6H-SiC, it was 0.39 eV off (root mean square), and 0.18 eV too high on average. Seven more, on oxygen-covered 3C-SiC, were 0.71 eV too low. Over all 15, the difference between two contacts was 0.51 eV off, which is worse than the 0.41 eV of predicting none, and had the right sign in only 12 of 23 pairs that differ by 0.2 eV or more. Most compounds, and interface energies, are unchecked. The calculated gaps are 0.11 to 0.14 eV under the measured ones in Hara's thesis (Kyoto University). So these values are this method's, and aren't known to be a real contact's.", "properties": {}}, "notes": ["with one cell, the barrier is that of the arrangement found, and another search could give a different one", "every interface is clean and at 0 K; the search lets the outer 3 to 4 Å of each crystal mix, which for a reactive metal can take up most or all of the contact, as that may be only 11 Å thick", "the search is short and can miss the lowest arrangement, and the barriers have no image lowering or band bending", "the k-mesh is shifted to leave out the zone's centre, so states at a band's very edge aren't sampled; a negative barrier means that the Fermi level lies in the band, and its size is rough", "VASP supplied the band edges' small steps from the k-mesh to the true extrema, and the spin–orbit shift"], "electron_barrier_eV": 0.8, "hole_barrier_eV": 1.42, "hse06_band_gap_eV": 2.22, "interface_energy_J_per_m2": 0.57, "interface_energy_with_no_reservoir_J_per_m2": 0.93, "values_are": "means over the cells", "cells_without_a_result": 0, "barrier_standard_error_eV": 0.27, "barrier_standard_error_is": "from the 0.27 eV by which such a contact's cells usually scatter", "chemical_potentials_against_the_elements_eV": {"Si": -0.36, "C": -0.36, "Pt": -0.28, "Sn": -0.85}, "cells": [{"contact_face": "(100)", "contact_strains_percent": [-3.3, -3.3], "area_angstrom2": 75.8, "formula": "C72Pt47Si80Sn15", "electron_barrier_eV": 0.8, "hole_barrier_eV": 1.42, "interface_energy_J_per_m2": 0.57, "k_mesh": [4, 4, 1], "largest_force_eV_per_angstrom": 0.103, "relaxation_settled": true, "thickest_mixed_layer_angstrom": 0.0, "contact_atoms": 62, "contact_atoms_over_3.6_angstrom_from_the_semiconductors": 46, "structure_from_the_learned_potential": {"lattice_angstrom": [[6.157, 6.157, 0.0], [-6.157, 6.157, 0.0], [1.007, -2.054, 35.951]], "species": ["Sn", "Sn", "Sn", "Sn", "Sn", "Pt", "Pt", "Pt", "Pt", "Pt", "Pt", "Pt", "Pt", "Pt", "Pt", "Pt", "Pt", "Si", "Si", "Si", "Si", "Si", "Si", "Si", "Si", "C", "C", "C", "C", "C", "C", "C", "C", "Si", "Si", "Si", "Si", "Si", "Si", "Si", "Si", "C", "C", "C", "C", "C", "C", "C", "C", "Si", "Si", "Si", "Si", "Si", "Si", "Si", "Si", "C", "C", "C", "C", "C", "C", "C", "C", "Si", "Si", "Si", "Si", "Si", "Si", "Si", "Si", "C", "C", "C", "C", "C", "C", "C", "C", "Si", "Si", "Si", "Si", "Si", "Si", "Si", "Si", "C", "C", "C", "C", "C", "C", "C", "C", "Si", "Si", "Si", "Si", "Si", "Si", "Si", "Si", "C", "C", "C", "C", "C", "C", "C", "C", "Si", "Si", "Si", "Si", "Si", "Si", "Si", "Si", "C", "C", "C", "C", "C", "C", "C", "C", "Si", "Si", "Si", "Si", "Si", "Si", "Si", "Si", "C", "C", "C", "C", "C", "C", "C", "C", "Si", "Si", "Si", "Si", "Si", "Si", "Si", "Si", "C", "C", "C", "C", "C", "C", "C", "C", "Si", "Si", "Si", "Si", "Si", "Si", "Si", "Si", "Pt", "Pt", "Pt", "Pt", "Pt", "Pt", "Pt", "Pt", "Pt", "Pt", "Sn", "Sn", "Sn", "Sn", "Sn", "Pt", "Pt", "Pt", "Pt", "Pt", "Pt", "Pt", "Pt", "Pt", "Pt", "Pt", "Sn", "Pt", "Sn", "Pt", "Sn", "Pt", "Sn", "Pt", "Sn", "Pt", "Pt", "Pt", "Pt", "Pt", "Pt", "Pt", "Pt", "Pt", "Pt"], "cartesian_positions_angstrom": [[-3.756, 7.876, -14.541], [0.041, 6.596, -14.225], [1.347, 10.222, -14.309], [3.553, 5.848, -14.149], [-1.219, 2.934, -14.307], [1.277, 4.142, -14.498], [0.005, 0.287, -14.522], [-2.359, 5.519, -14.49], [-1.424, 9.381, -14.297], [-0.011, 11.008, -12.077], [3.022, 4.207, -12.128], [-0.058, 4.51, -12.106], [0.03, 1.542, -12.07], [-0.035, 8.18, -12.1], [3.141, 7.914, -12.127], [-3.06, 4.622, -12.038], [-3.023, 7.509, -12.021], [1.516, 4.587, -10.402], [1.531, 7.742, -10.428], [-1.584, 10.748, -10.405], [-1.511, 1.558, -10.372], [1.532, 10.801, -10.353], [-4.602, 7.69, -10.345], [-1.528, 4.616, -10.328], [-1.493, 7.706, -10.332], [4.594, 6.155, -9.295], [1.537, 6.168, -9.327], [1.536, 3.078, -9.249], [-4.62, 6.164, -9.232], [1.535, 9.249, -9.258], [-1.543, 3.075, -9.236], [-1.535, 9.246, -9.244], [-1.52, 6.163, -9.242], [3.065, 6.166, -8.2], [6.141, 6.158, -8.178], [0.021, 6.162, -8.179], [0.001, 3.076, -8.162], [3.071, 9.24, -8.168], [3.077, 3.086, -8.166], [-3.074, 6.164, -8.161], [0.004, 9.244, -8.165], [3.069, 7.695, -7.089], [3.073, 4.632, -7.091], [-0.008, 1.536, -7.08], [0.006, 7.698, -7.084], [0.009, 4.624, -7.084], [-3.077, 7.704, -7.077], [-3.077, 4.622, -7.078], [-0.006, 10.781, -7.08], [4.611, 7.696, -5.993], [-1.536, 4.62, -5.992], [-1.536, 7.698, -5.99], [4.612, 4.624, -5.992], [1.539, 7.697, -5.989], [1.537, 1.539, -5.99], [1.542, 4.622, -5.989], [-4.62, 4.622, -5.99], [-1.54, 3.08, -4.902], [-1.538, 6.158, -4.9], [-4.618, 6.159, -4.899], [1.539, 3.08, -4.901], [1.539, 6.159, -4.898], [1.539, 9.238, -4.901], [-1.54, 9.239, -4.902], [4.616, 6.16, -4.9], [0.0, 0.0, -3.81], [0.0, 3.079, -3.81], [-3.079, 3.079, -3.81], [-3.079, 6.157, -3.81], [3.079, 3.079, -3.81], [3.079, 6.157, -3.81], [0.0, 6.157, -3.81], [0.0, 9.236, -3.81], [0.0, 1.539, -2.721], [0.0, 4.618, -2.721], [-3.079, 4.618, -2.721], [-3.079, 7.696, -2.721], [3.079, 4.618, -2.721], [3.079, 7.696, -2.721], [0.0, 7.696, -2.721], [0.0, 10.775, -2.721], [1.539, 10.775, -1.633], [1.539, 1.539, -1.633], [4.618, 7.696, -1.633], [-1.539, 4.618, -1.633], [-1.539, 7.696, -1.633], [4.618, 4.618, -1.633], [1.539, 4.618, -1.633], [1.539, 7.696, -1.633], [-4.618, 6.157, -0.544], [1.539, 3.079, -0.544], [-1.539, 3.079, -0.544], [-1.539, 6.157, -0.544], [-1.539, 9.236, -0.544], [4.618, 6.157, -0.544], [1.539, 6.157, -0.544], [1.539, 9.236, -0.544], [-3.079, 3.079, 0.544], [-3.079, 6.157, 0.544], [0.0, 0.0, 0.544], [0.0, 3.079, 0.544], [0.0, 6.157, 0.544], [0.0, 9.236, 0.544], [3.079, 3.079, 0.544], [3.079, 6.157, 0.544], [-3.079, 4.618, 1.633], [-3.079, 7.696, 1.633], [0.0, 1.539, 1.633], [0.0, 4.618, 1.633], [0.0, 7.696, 1.633], [0.0, 10.775, 1.633], [3.079, 4.618, 1.633], [3.079, 7.696, 1.633], [4.618, 7.696, 2.721], [-1.539, 4.618, 2.721], [-4.618, 4.618, 2.721], [1.539, 1.539, 2.721], [1.539, 4.618, 2.721], [1.539, 7.696, 2.721], [-1.539, 7.696, 2.721], [4.618, 4.618, 2.721], [-1.539, 3.079, 3.81], [-1.539, 6.157, 3.81], [-4.618, 6.157, 3.81], [1.539, 3.079, 3.81], [1.539, 6.157, 3.81], [1.539, 9.236, 3.81], [-1.539, 9.236, 3.81], [4.618, 6.157, 3.81], [0.001, -0.008, 4.899], [0.001, 3.078, 4.9], [-3.08, 3.076, 4.9], [-3.078, 6.156, 4.898], [3.08, 3.078, 4.901], [3.078, 6.156, 4.898], [0.001, 6.158, 4.9], [0.001, 9.231, 4.902], [0.0, 1.532, 5.985], [0.002, 4.622, 5.991], [-3.083, 4.616, 5.989], [3.081, 4.62, 5.992], [3.07, 7.691, 5.993], [-3.072, 7.695, 5.99], [0.001, 10.767, 5.996], [-0.002, 7.693, 5.999], [4.615, 7.685, 7.069], [-1.543, 4.626, 7.072], [-4.613, 7.691, 7.068], [-1.538, 10.768, 7.086], [1.543, 4.627, 7.081], [1.541, 10.762, 7.086], [1.534, 7.688, 7.094], [-1.538, 7.693, 7.092], [-1.546, 3.078, 8.128], [1.547, 3.078, 8.142], [4.621, 6.148, 8.168], [-4.613, 6.152, 8.156], [1.535, 6.158, 8.198], [-1.544, 6.158, 8.18], [-1.538, 9.23, 8.184], [1.539, 9.221, 8.194], [0.0, 3.093, 9.204], [3.086, 6.138, 9.295], [0.018, 0.033, 9.263], [-3.054, 3.036, 9.274], [3.061, 3.077, 9.282], [-3.093, 6.122, 9.28], [0.002, 9.263, 9.303], [-0.007, 6.15, 9.32], [-0.002, 1.596, 10.938], [-3.049, 7.662, 10.993], [3.049, 4.577, 11.017], [3.322, 7.662, 11.027], [-0.157, 4.561, 10.989], [-3.022, 4.58, 10.979], [-0.091, 7.749, 11.031], [-0.078, 10.818, 10.984], [-1.505, 3.198, 13.124], [3.568, 5.872, 13.357], [-1.516, 9.44, 13.138], [1.975, 8.326, 13.194], [1.092, 4.556, 13.325], [-2.723, 5.898, 13.312], [-0.095, 0.729, 13.407], [0.402, 2.735, 15.229], [-4.505, 6.405, 15.296], [-0.84, 11.354, 15.426], [0.314, 8.929, 15.142], [-2.106, 7.711, 15.125], [-0.867, 5.209, 15.158], [-3.34, 3.931, 15.156], [4.072, 7.676, 15.388], [1.587, 6.477, 15.233], [2.861, 3.988, 15.321], [-3.927, 8.287, 17.346], [-0.256, 0.88, 17.411], [1.072, 10.695, 17.346], [-1.463, 9.527, 17.409], [-0.232, 7.046, 17.275], [-2.658, 5.821, 17.352], [-1.442, 3.373, 17.366], [2.226, 8.266, 17.38], [3.363, 5.865, 17.567], [1.004, 4.597, 17.366], [0.418, 2.74, 19.416], [-4.543, 6.396, 19.42], [-0.822, 11.307, 19.477], [0.424, 8.81, 19.386], [-2.058, 7.676, 19.389], [-0.777, 5.241, 19.418], [-3.258, 3.91, 19.411], [4.126, 7.601, 19.646], [1.642, 6.392, 19.838], [2.873, 3.988, 19.576]]}, "structure_relaxed_in_r2scan": {"lattice_angstrom": [[6.157, 6.157, 0.0], [-6.157, 6.157, 0.0], [1.087, -2.015, 35.917]], "species": ["Sn", "Sn", "Sn", "Sn", "Sn", "Pt", "Pt", "Pt", "Pt", "Pt", "Pt", "Pt", "Pt", "Pt", "Pt", "Pt", "Pt", "Si", "Si", "Si", "Si", "Si", "Si", "Si", "Si", "C", "C", "C", "C", "C", "C", "C", "C", "Si", "Si", "Si", "Si", "Si", "Si", "Si", "Si", "C", "C", "C", "C", "C", "C", "C", "C", "Si", "Si", "Si", "Si", "Si", "Si", "Si", "Si", "C", "C", "C", "C", "C", "C", "C", "C", "Si", "Si", "Si", "Si", "Si", "Si", "Si", "Si", "C", "C", "C", "C", "C", "C", "C", "C", "Si", "Si", "Si", "Si", "Si", "Si", "Si", "Si", "C", "C", "C", "C", "C", "C", "C", "C", "Si", "Si", "Si", "Si", "Si", "Si", "Si", "Si", "C", "C", "C", "C", "C", "C", "C", "C", "Si", "Si", "Si", "Si", "Si", "Si", "Si", "Si", "C", "C", "C", "C", "C", "C", "C", "C", "Si", "Si", "Si", "Si", "Si", "Si", "Si", "Si", "C", "C", "C", "C", "C", "C", "C", "C", "Si", "Si", "Si", "Si", "Si", "Si", "Si", "Si", "C", "C", "C", "C", "C", "C", "C", "C", "Si", "Si", "Si", "Si", "Si", "Si", "Si", "Si", "Pt", "Pt", "Pt", "Pt", "Pt", "Pt", "Pt", "Pt", "Pt", "Pt", "Sn", "Sn", "Sn", "Sn", "Sn", "Pt", "Pt", "Pt", "Pt", "Pt", "Pt", "Pt", "Pt", "Pt", "Pt", "Pt", "Sn", "Pt", "Sn", "Pt", "Sn", "Pt", "Sn", "Pt", "Sn", "Pt", "Pt", "Pt", "Pt", "Pt", "Pt", "Pt", "Pt", "Pt", "Pt"], "cartesian_positions_angstrom": [[-3.816, 7.858, -14.516], [-0.063, 6.497, -13.997], [1.326, 10.182, -14.214], [3.483, 5.932, -14.04], [-1.228, 2.923, -14.242], [1.314, 4.188, -14.485], [-0.071, 0.209, -14.542], [-2.457, 5.514, -14.504], [-1.51, 9.441, -14.305], [-0.046, 11.095, -12.086], [3.015, 4.181, -12.114], [-0.013, 4.393, -12.095], [0.043, 1.48, -12.08], [-0.06, 8.319, -12.111], [3.17, 8.02, -12.127], [-3.032, 4.673, -12.027], [-3.018, 7.459, -12.034], [1.524, 4.593, -10.362], [1.532, 7.741, -10.439], [-1.589, 10.746, -10.38], [-1.504, 1.548, -10.357], [1.53, 10.799, -10.356], [-4.598, 7.686, -10.338], [-1.499, 4.603, -10.314], [-1.485, 7.697, -10.331], [4.6, 6.152, -9.282], [1.538, 6.173, -9.323], [1.545, 3.069, -9.239], [-4.615, 6.16, -9.229], [1.537, 9.248, -9.263], [-1.53, 3.066, -9.226], [-1.531, 9.232, -9.24], [-1.511, 6.157, -9.244], [3.068, 6.167, -8.193], [6.149, 6.152, -8.17], [0.023, 6.16, -8.172], [0.008, 3.069, -8.149], [3.075, 9.234, -8.169], [3.082, 3.078, -8.158], [-3.069, 6.16, -8.161], [0.01, 9.236, -8.165], [3.07, 7.693, -7.082], [3.076, 4.629, -7.088], [-0.006, 1.53, -7.071], [0.01, 7.695, -7.078], [0.014, 4.621, -7.078], [-3.074, 7.697, -7.071], [-3.072, 4.618, -7.078], [-0.002, 10.775, -7.076], [4.612, 7.693, -5.989], [-1.533, 4.619, -5.99], [-1.533, 7.695, -5.988], [4.616, 4.621, -5.992], [1.541, 7.695, -5.986], [1.539, 1.535, -5.987], [1.545, 4.619, -5.987], [-4.615, 4.62, -5.99], [-1.539, 3.078, -4.901], [-1.537, 6.157, -4.898], [-4.617, 6.156, -4.897], [1.54, 3.078, -4.9], [1.54, 6.156, -4.896], [1.54, 9.236, -4.899], [-1.539, 9.237, -4.902], [4.616, 6.156, -4.898], [0.0, 0.0, -3.81], [0.0, 3.079, -3.81], [-3.079, 3.079, -3.81], [-3.079, 6.157, -3.81], [3.079, 3.079, -3.81], [3.079, 6.157, -3.81], [0.0, 6.157, -3.81], [0.0, 9.236, -3.81], [0.0, 1.539, -2.721], [0.0, 4.618, -2.721], [-3.079, 4.618, -2.721], [-3.079, 7.696, -2.721], [3.079, 4.618, -2.721], [3.079, 7.696, -2.721], [0.0, 7.696, -2.721], [0.0, 10.775, -2.721], [1.539, 10.775, -1.633], [1.539, 1.539, -1.633], [4.618, 7.696, -1.633], [-1.539, 4.618, -1.633], [-1.539, 7.696, -1.633], [4.618, 4.618, -1.633], [1.539, 4.618, -1.633], [1.539, 7.696, -1.633], [-4.618, 6.157, -0.544], [1.539, 3.079, -0.544], [-1.539, 3.079, -0.544], [-1.539, 6.157, -0.544], [-1.539, 9.236, -0.544], [4.618, 6.157, -0.544], [1.539, 6.157, -0.544], [1.539, 9.236, -0.544], [-3.079, 3.079, 0.544], [-3.079, 6.157, 0.544], [0.0, 0.0, 0.544], [0.0, 3.079, 0.544], [0.0, 6.157, 0.544], [0.0, 9.236, 0.544], [3.079, 3.079, 0.544], [3.079, 6.157, 0.544], [-3.079, 4.618, 1.633], [-3.079, 7.696, 1.633], [0.0, 1.539, 1.633], [0.0, 4.618, 1.633], [0.0, 7.696, 1.633], [0.0, 10.775, 1.633], [3.079, 4.618, 1.633], [3.079, 7.696, 1.633], [4.618, 7.696, 2.721], [-1.539, 4.618, 2.721], [-4.618, 4.618, 2.721], [1.539, 1.539, 2.721], [1.539, 4.618, 2.721], [1.539, 7.696, 2.721], [-1.539, 7.696, 2.721], [4.618, 4.618, 2.721], [-1.539, 3.079, 3.81], [-1.539, 6.157, 3.81], [-4.618, 6.157, 3.81], [1.539, 3.079, 3.81], [1.539, 6.157, 3.81], [1.539, 9.236, 3.81], [-1.539, 9.236, 3.81], [4.618, 6.157, 3.81], [0.002, -0.007, 4.899], [0.001, 3.077, 4.901], [-3.08, 3.076, 4.9], [-3.079, 6.157, 4.9], [3.078, 3.077, 4.9], [3.077, 6.156, 4.897], [-0.001, 6.158, 4.9], [-0.001, 9.229, 4.902], [0.003, 1.531, 5.986], [-0.004, 4.622, 5.989], [-3.081, 4.616, 5.988], [3.081, 4.62, 5.985], [3.067, 7.692, 5.992], [-3.075, 7.695, 5.992], [0.004, 10.764, 5.991], [-0.005, 7.693, 6.0], [4.616, 7.684, 7.063], [-1.546, 4.622, 7.08], [-4.613, 7.688, 7.077], [-1.538, 10.766, 7.076], [1.54, 4.626, 7.073], [1.544, 10.761, 7.084], [1.528, 7.686, 7.092], [-1.544, 7.693, 7.099], [-1.544, 3.07, 8.133], [1.549, 3.086, 8.138], [4.618, 6.146, 8.156], [-4.612, 6.141, 8.165], [1.529, 6.155, 8.192], [-1.552, 6.155, 8.188], [-1.543, 9.238, 8.188], [1.538, 9.218, 8.198], [0.009, 3.085, 9.196], [3.08, 6.139, 9.259], [0.008, 0.006, 9.25], [-3.055, 3.007, 9.264], [3.052, 3.103, 9.281], [-3.096, 6.116, 9.301], [-0.003, 9.273, 9.295], [-0.014, 6.14, 9.317], [0.095, 1.559, 10.932], [-3.081, 7.69, 11.014], [3.017, 4.637, 11.038], [3.416, 7.623, 11.06], [-0.235, 4.536, 10.999], [-2.998, 4.518, 11.022], [-0.072, 7.776, 11.042], [-0.121, 10.814, 11.037], [-1.558, 3.284, 13.164], [3.674, 5.743, 13.36], [-1.531, 9.325, 12.999], [1.935, 8.486, 13.042], [1.142, 4.517, 13.251], [-2.778, 5.979, 13.29], [-0.139, 0.793, 13.407], [0.382, 2.802, 15.203], [-4.541, 6.427, 15.236], [-0.849, 11.38, 15.516], [0.313, 9.006, 15.028], [-2.147, 7.795, 15.116], [-0.862, 5.263, 15.05], [-3.328, 3.949, 15.209], [4.073, 7.679, 15.354], [1.608, 6.556, 14.995], [2.824, 4.077, 15.422], [-3.971, 8.256, 17.314], [-0.27, 0.91, 17.459], [1.104, 10.765, 17.344], [-1.458, 9.52, 17.395], [-0.188, 7.003, 17.106], [-2.633, 5.841, 17.312], [-1.417, 3.391, 17.344], [2.203, 8.294, 17.313], [3.343, 5.957, 17.613], [1.031, 4.624, 17.412], [0.453, 2.776, 19.429], [-4.53, 6.416, 19.477], [-0.793, 11.292, 19.456], [0.445, 8.77, 19.298], [-2.043, 7.696, 19.32], [-0.759, 5.279, 19.399], [-3.254, 3.892, 19.361], [4.155, 7.585, 19.707], [1.636, 6.339, 20.005], [2.913, 4.015, 19.553]]}}], "notes_on_the_results": {"notes": ["the search could add or remove atoms at the chemical potentials given, as if from a reservoir, and the interface energy includes what that gained; had the two crystals been their only source, with pure elements left over, the same cells would give 0.93 J/m², or less if those elements reacted in turn"]}, "run_times": ["structure search with the learned potential PET-MAD (214 atoms): 796 s on 16 vCPUs (Intel Xeon).", "r²SCAN relaxation in our DFT code (214 atoms): 268 s on 16 vCPUs (Intel Xeon).", "r²SCAN single point in our DFT code (214 atoms): 2,313 s on 16 vCPUs (Intel Xeon)."]}